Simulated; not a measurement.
{"formula": "Ba4Ag2Ga", "space_group": "R-3m", "property": "electric field gradients and quadrupole couplings", "method": {"name": "r²SCAN", "program": "dft", "known_error": "In our tests on 74 crystals, none a known magnet or with a U, 83 quadrupole couplings lay typically 10% from the measured ones, but small ones can be far off, and in four salts with nearly degenerate d orbitals Fe's Mössbauer splittings were mostly 1.6 to 3 times too large."}, "notes": ["The gradients are for atoms at rest. Vzz is the tensor's principal value of largest size. A coupling is the size of eQVzz/h, for the isotope's tabulated quadrupole moment Q (Stone, IAEA, INDC(NDS)-0833, 2021). A site's number counts its element's sites in the structure's order.", "The gradients are those of the magnetic state, whose order, uneven filling of the orbitals or slight distortion can give a site a gradient or an asymmetry that the structure's symmetry forbids. Where it makes a site's atoms differ, the largest is given. An NQR line leaves out the hyperfine field of that order, which would split it."], "caution": "Some of these results are doubtful; see the notes after them.", "values": {"sites": {"Ba1": {"Vzz_1e21_V_per_m2": -5.4, "asymmetry": 0.0, "isotope": "137Ba", "quadrupole_coupling_size_MHz": 30.8, "highest_NQR_line_MHz": 15.4}, "Ba2": {"Vzz_1e21_V_per_m2": 6.73, "asymmetry": 0.0, "isotope": "137Ba", "quadrupole_coupling_size_MHz": 38.4, "highest_NQR_line_MHz": 19.2}, "Ag": {"Vzz_1e21_V_per_m2": -0.51, "asymmetry": 0.0}, "Ga": {"Vzz_1e21_V_per_m2": 1.57, "asymmetry": 0.0, "Vzz_axis": "along c (towards a neighbouring Ba)", "isotope": "69Ga", "quadrupole_coupling_size_MHz": 6.5, "highest_NQR_line_MHz": 3.25}}}, "structure": {"cell": {"a": 5.793, "c": 28.12}, "sites": [["Ba", "6c", 0, 0, 0.1217], ["Ba", "6c", 0, 0, 0.3719], ["Ag", "6c", 0, 0, 0.2493], ["Ga", "3a", 0, 0, 0]], "relaxed_in": "r²SCAN", "starting_structure": "a calculated one from the Alexandria database"}, "ground_state": {"method": "r²SCAN", "program": "dft", "energy_above_hull_meV_per_atom": 40, "magnetic_order": "ferromagnetic", "kind_of_order_is_decided_in_this_method": false}, "notes_on_the_results": {"notes": ["By Löwdin's projections, Ga's p orbital along the axis of Vzz holds 0.74 electrons, and the two across it 0.77 each on average. These counts move charge from anions to cations, so they compare only between sites with like neighbours, and to about 0.03 electron. In our tests an imbalance of under 0.2 electron followed the gradient poorly.", "At Ba1, Ba2 and Ag, a coarser mesh of k-points may change the gradient by up to a quarter, or by 0.04 × 10²¹ V/m² where it is small.", "The remaining notes are on the crystal's structure and ground state.", "DFT often gives a metal weak moments that the real one lacks, so this one's may not be real."]}, "run_times": {"this_property": ["r²SCAN single point with electric field gradients, 2 runs (7 atoms, spin-polarised): 47 s (864 k-points) and 51 s (1,372 k-points) on 16 vCPUs (AMD EPYC).", "r²SCAN single point (7 atoms, 392 k-points, spin-polarised): 29 s on 16 vCPUs (AMD EPYC).", "Together these used 34 vCPU-minutes."]}}